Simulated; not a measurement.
{"material": "amorphous Zn₆₂Hf₂₈Al₁₀ oxide", "family": "amorphous oxide semiconductors", "design": {"base": "Zn", "second": "Al", "second_percent": 10, "third": "Hf", "third_percent": 28, "fourth": null, "fourth_percent": 0}, "nominal_atomic_percent": {"Al": 4.29, "Hf": 12.02, "O": 57.08, "Zn": 26.61}, "method": "The learned potential PET-MAD-S 1.6 cooled 6 melts of about 99 atoms (starting temperature 3700 to 4400 K) at 81 to 96 K/ps, with its pressure corrected to DFT's, to 45% of their starting temperature, and then to 300 K in a few ps. r²SCAN+rVV10 then relaxed each glass's atoms and volume at 0 K. Springs kept the hot anions from pairing. So fast a quench leaves more disorder than a real glass has, and the composition may really crystallise or unmix. VASP then calculated the cells in r²SCAN+rVV10 at one k-point, without spin. A cell counts as relaxed if no force is over 0.15 eV/Å. A learned potential proposes how the ions follow a strain or a field, and directions in which it slides are pinned. That can leave one cell's modulus a fifth too high. The moduli are Voigt's averages, an upper bound. Neighbours are counted within 1.32 times the cation's usual distance to its three nearest anions, and their means are over the cations. The mean bond length averages each kind of bond's median. The formation energy is from the elements' crystals and molecules, whose runs had their own cutoff and k-meshes, with no correction. The electrons' responses are plain r²SCAN's. The spectrum is of independent electrons on a finer mesh, with the empty bands raised by HSE06's shift. Tauc's line is fitted where α is 30,000 to 200,000 per cm, and no gap is given where it ends well below the cells' lowest transitions. The index is at 633 nm, from ε∞ in a finite field, with that spectrum's dispersion.", "check_against_measurements": {"summary": "Against measurements on dense films and bulk glasses of oxides and oxynitrides, this method's mean error, and its root-mean-square error in a change, were: density 1% low and 5% (45 cases); Young's modulus 18% low and 21% (29 cases); index 1% high and 3% (34 cases); dielectric constant κ 3% low and 37% (76 cases); Tauc gap 13% low and 23% (31 cases, and 1 with no value). Over amorphous materials of all sorts, they were 1% high and 2% for 50 bond lengths, and 1% high and 13% for 53 coordination numbers. No formation energy or thermal conductivity was compared.", "properties": {"density": {"bar": "met", "least_change_taken_as_resolved": "12%"}, "Young's modulus": {"bar": "missed, with an error in a change of 21% (23% among films), against a bar of 11% and 64% for predicting no change", "least_change_taken_as_resolved": "26%"}, "refractive index": {"bar": "missed, with an error in a change of 4.1% among films, against a bar of 3.5% and 19% for predicting no change", "least_change_taken_as_resolved": "7%"}, "dielectric constant κ": {"bar": "missed, with an error in a change of 37% (45% among films), against a bar of 15% and 90% for predicting no change", "least_change_taken_as_resolved": "57%"}, "mean bond length": {"bar": "missed, with an error in a change of 2.7% among films, against a bar of 2% and 22% for predicting no change", "least_change_taken_as_resolved": "4%"}, "mean coordination number": {"bar": "missed, with an error in a change of 13% (15% among films), against a bar of 10% and 69% for predicting no change", "least_change_taken_as_resolved": "17%"}}}, "density_g_per_cm3": {"mean": 6.685, "standard_error": 0.116, "cells": 6}, "youngs_modulus_gpa": {"mean": 116.112, "standard_error": 5.182, "cells": 6}, "refractive_index": {"mean": 1.984, "standard_error": 0.016, "cells": 4}, "static_dielectric_constant": {"mean": 14.062, "standard_error": 0.693, "cells": 4}, "mean_coordination": {"mean": 4.788, "standard_error": 0.052, "cells": 6}, "mean_bond_length_angstrom": {"mean": 2.011, "standard_error": 0.005, "cells": 6}, "formation_energy_ev_per_atom": {"mean": -2.49, "standard_error": 0.003, "cells": 6}, "reuss_lower_bound_on_youngs_modulus_gpa": 109.226, "neighbours": {"Al": {"O": {"number": 4.231, "median_distance_angstrom": 1.775}}, "Hf": {"O": {"number": 6.056, "median_distance_angstrom": 2.095}}, "O": {"Al": {"number": 0.324, "median_distance_angstrom": 1.775}, "Hf": {"number": 1.268, "median_distance_angstrom": 2.095}, "Zn": {"number": 2.009, "median_distance_angstrom": 1.996}}, "Zn": {"O": {"number": 4.31, "median_distance_angstrom": 1.996}}}, "notes_on_the_results": {"remarks": ["HSE06's highest filled and lowest empty levels at Γ, which may be a defect's, lie 3.83, 3.83, 3.92, 3.63 eV apart in the cells. It puts the six levels on each side of the gap 1.25 eV further apart, on average, than r²SCAN does.", "No Tauc gap is given, since the fitted line ends below the cells' lowest transitions.", "The cells' own indices are 2.002, 2.000, 1.934, 1.999, and those cells' mean density is 6.759 g/cm³."]}, "run_times": ["melt and quench on the learned potential PET-MAD-S 1.6 (with VASP's single points, to correct its pressure), 6 runs (98 to 100 atoms): 2,955 to 4,076 s each on 16 vCPUs (AMD EPYC, Intel Xeon).", "r²SCAN+rVV10 relaxation in VASP, 6 runs (98 to 100 atoms): 549 to 4,928 s each on 16 vCPUs (AMD EPYC, Intel Xeon).", "r²SCAN response to a field in VASP, 4 runs (98 to 100 atoms): 1,036 to 2,517 s each on 16 vCPUs (AMD EPYC, Intel Xeon).", "r²SCAN+rVV10 force constants in VASP, 4 runs (98 to 100 atoms): 996 to 1,761 s each on 16 vCPUs (AMD EPYC).", "r²SCAN+rVV10 elastic constants in VASP, 6 runs (98 to 100 atoms): 1,980 to 3,574 s each on 16 vCPUs (AMD EPYC, Intel Xeon).", "HSE06 levels in VASP, 4 runs (98 to 100 atoms): 208 to 374 s each on 16 vCPUs (AMD EPYC, Intel Xeon).", "r²SCAN optical spectrum in VASP, 4 runs (98 to 100 atoms): 1,420 to 2,679 s each on 16 vCPUs (AMD EPYC)."]}